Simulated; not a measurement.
{"formula": "Y3Mg3Pd2Au", "space_group": "P-62m", "property": "relaxed structure and formation energy", "method": {"name": "r²SCAN", "program": "dft", "known_error": "On alloys and other crystals with few anions or none in our tests, it missed measured formation enthalpies by 0.05 eV per atom and volumes by 1.5% on average. Its competing phases and elements may have used any of our builds. Put on one zero, their energies agreed within 0.13 meV per atom in nine of ten, but about one magnetic run in fifty ended in another state."}, "notes": ["A learned potential took the relaxation's first steps, and DFT finished it. No distortion of lower symmetry was looked for, except any that an order of spins or orbitals brings, so the crystal may be unstable against one.", "The values with spin–orbit coupling rest on a further run, with no atom moved. All the others leave it out.", "The hull is built from a list of measured and predicted phases of these elements, in the same method. Most of those were relaxed by a learned potential and then loosely by DFT, which in a few left the potential's cell as it was.", "In our tests the cohesive energies of 22 transition metals missed by 0.4 eV per atom on average, and a compound carries its elements' errors in proportion.", "The states at the Fermi level are averaged over about 0.1 eV.", "The formation energy is relative to hcp Y (ferromagnetic in r²SCAN, unlike the real metal; the moments lower that metal by about 40 meV per Y atom), hcp Mg, fcc Pd (ferromagnetic in r²SCAN, unlike the real metal; the moments lower that metal by about 10 meV per Pd atom) and fcc Au.", "Our list of phases has no other structure of this formula, so none was compared."], "structure": {"cell": {"a": 7.443, "c": 4.119}, "sites": [["Y", "3f", 0.4136, 0, 0], ["Mg", "3g", 0.7524, 0, 0.5], ["Pd", "2d", "1/3", "2/3", 0.5], ["Au", "1a", 0, 0, 0]], "relaxed_in": "r²SCAN", "before_relaxation": {"source": "a calculated one from the Open Quantum Materials Database", "space_group": "P-62m", "cell": {"a": 7.48, "c": 4.1}, "sites": [["Y", "3f", 0.4142, 0, 0], ["Mg", "3g", 0.7505, 0, 0.5], ["Pd", "2d", "1/3", "2/3", 0.5], ["Au", "1a", 0, 0, 0]]}}, "values": {"formation_energy_eV_per_atom": -0.696, "energy_above_hull_meV_per_atom": 8, "cohesive_energy_eV_per_atom": 3.93, "band_gap_eV": 0.0, "states_at_fermi_level_per_eV_per_atom": 0.81, "unenhanced_sommerfeld_coefficient_mJ_per_K2_per_mol_of_atoms": 1.91, "density_g_per_cm3": 6.3, "volume_Å3_per_atom": 21.96, "magnetic_order": "none", "formation_energy_with_spin_orbit_eV_per_atom": -0.704, "band_gap_with_spin_orbit_eV": 0.0, "states_at_fermi_level_with_spin_orbit_per_eV_per_atom": 0.81, "dimensions_of_bonding": 3, "is_polar": false, "nearest_neighbours_Å": {"Mg–Au": 2.76, "Mg–Pd": 2.85, "Y–Pd": 3.05}, "neighbours": {"Y": "4 Pd at 3.05 Å, 1 Au at 3.08 Å and 6 Mg (2 at 3.26 and 4 at 3.38 Å)", "Mg": "2 Au at 2.76 Å, 2 Pd at 2.85 Å, 2 Mg at 3.19 Å and 6 Y (2 at 3.26 and 4 at 3.38 Å)", "Pd": "3 Mg at 2.85 Å and 6 Y at 3.05 Å", "Au": "6 Mg at 2.76 Å and 3 Y at 3.08 Å"}, "shortest_distances_of_other_pairs_Å": {"Y–Y": 3.88}, "lowest_mixture_of_other_formulas": [{"formula": "YMgPd", "space_group": "P-62m", "share_of_atoms": 0.5, "formation_energy_eV_per_atom": -0.688, "structure_is_from": "the Materials Project"}, {"formula": "Y3Mg3PdAu2", "space_group": "P-62m", "share_of_atoms": 0.5, "formation_energy_eV_per_atom": -0.72, "structure_is_from": "OQMD"}], "energy_above_that_mixture_meV_per_atom": 8}, "notes_on_the_results": {"notes": ["No lower state came from starting with parallel or opposed spins."]}, "run_times": {"relaxation_and_ground_state": ["The learned potential PET-MAD, first guess at the structure, which DFT may not use (9 atoms): 13 s on 4 vCPUs (AMD EPYC).", "r²SCAN single point, 10 runs (9 atoms): from 10 s (225 k-points, light settings) to 30 s (225 k-points, spin-polarised, light settings) on 4 vCPUs (AMD EPYC), summing to 3.0 min.", "r²SCAN single point, 4 runs (18 atoms, spin-polarised, light settings): from 15 s (5×5×5 k-mesh) to 38 s (162 k-points) on 16 vCPUs (AMD EPYC), summing to 1.7 min.", "r²SCAN relaxation (9 atoms, 225 k-points, 5 steps): 22 s on 4 vCPUs (AMD EPYC).", "r²SCAN single point with band energies (9 atoms, 270 k-points, bands at 120 k-points): 9 s on 16 vCPUs (AMD EPYC).", "r²SCAN single point with density of states (9 atoms, 112 k-points, 896-point k-mesh for the density of states): 18 s on 4 vCPUs (AMD EPYC).", "r²SCAN+SOC single point with density of states (9 atoms, 112 k-points, 896-point k-mesh for the density of states): 20 s on 16 vCPUs (AMD EPYC).", "Together these used 51 vCPU-minutes."]}}